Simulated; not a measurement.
{"formula": "Ag2SnSiTe4", "space_group": "Fmm2", "property": "Seebeck coefficient against doping and temperature", "of": {"carriers": "electrons"}, "method": {"name": "Boltzmann equation at a constant relaxation time, on r²SCAN's bands with spin–orbit coupling and without rVV10", "program": "The DFT code and BoltzTraP2 26.3.1", "known_error": "In our tests on 18 doped crystals with gaps under 1 eV in r²SCAN, it missed 76 measured coefficients by 24 μV/K in the median, and nine in ten by under 100."}, "notes": ["BoltzTraP2 interpolated the bands from 471 k-points that symmetry leaves distinct, and misses further points near the edges by about 1 meV.", "The undoped values hang on the gap, and the coefficient above all on the assumption that electrons and holes have the same relaxation time. At 300 K they hold only for a perfect crystal, since a real one's defects can outnumber so few carriers.", "Each mass is that of one parabolic band with as many electrons and the same conductivity or Seebeck coefficient. Those are of the electrons alone, and count the undoped crystal's own among them.", "The values without an axis are for grains of all orientations side by side.", "While one sign of carrier conducts, the coefficient depends on how the relaxation time changes with energy, and not on its length. The second set of values has scattering in proportion to the density of states, which in doped crystals missed measurements by more, nearly always falling short, and sometimes had the wrong sign.", "Doping only moves the Fermi level in the static crystal's bands, which is crude at 10²¹ per cm³. Phonon drag and polarons are left out, and whether the crystal can be so doped or so heated isn't calculated.", "The remaining notes are on the crystal's structure and ground state.", "r²SCAN+rVV10 puts Cu's and Ag's filled d levels too high, so such a compound's gap is typically 0.6 to 1.1 eV too narrow, and can close."], "caution": "Some of these results are doubtful; see the notes after them.", "structure": {"cell": {"a": 8.393, "b": 10.128, "c": 11.712}, "sites": [["Ag", "8b", 0.25, 0.25, 0], ["Sn", "4a", 0, 0, 0.2207], ["Si", "4a", 0, 0, 0.7647], ["Te", "8c", 0, 0.2112, 0.6557], ["Te", "8d", 0.2421, 0, 0.8972]], "relaxed_in": "r²SCAN+rVV10", "starting_structure": "a calculated one from the Alexandria database"}, "values": {"net_doping_per_cm3": [1e+18, 1e+19, 1e+20, 1e+21], "seebeck_coefficient_microvolt_per_K": {"300 K": [-306, -133, -46, -65], "600 K": [-313, -224, -123, -102], "900 K": [-105, -259, -201, -124]}, "seebeck_coefficient_with_scattering_by_density_of_states_microvolt_per_K": {"300 K": [-252, -87, -2, -19], "600 K": [-319, -153, -15, -14], "900 K": [-242, -194, -50, -9]}, "seebeck_coefficient_by_axis_microvolt_per_K": {"a": {"300 K": [-311, -137, -49, -29], "600 K": [-335, -228, -106, -58], "900 K": [-142, -254, -162, -84]}, "b": {"300 K": [-302, -127, -45, -91], "600 K": [-262, -229, -190, -133], "900 K": [-38, -290, -291, -151]}, "c": {"300 K": [-302, -129, -38, -45], "600 K": [-315, -212, -93, -76], "900 K": [-116, -234, -154, -100]}}, "conductivity_over_relaxation_time_1e18_per_ohm_m_s": {"300 K": [0.12, 1.2, 8.8, 64], "600 K": [0.14, 1.1, 8.4, 62], "900 K": [0.6, 1.1, 7.7, 59]}, "conductivity_over_relaxation_time_by_axis_1e18_per_ohm_m_s": {"a": {"300 K": [0.19, 1.8, 16, 65], "600 K": [0.22, 1.7, 14, 60], "900 K": [0.88, 1.7, 12, 55]}, "b": {"300 K": [0.084, 0.78, 4.8, 100], "600 K": [0.095, 0.69, 5.8, 100], "900 K": [0.54, 0.88, 7.2, 100]}, "c": {"300 K": [0.092, 0.86, 5.8, 24], "600 K": [0.098, 0.75, 5.2, 22], "900 K": [0.38, 0.7, 4.3, 21]}}, "undoped_seebeck_coefficient_microvolt_per_K": {"300 K": -167, "600 K": -68, "900 K": -64}, "undoped_seebeck_coefficient_with_scattering_by_density_of_states_microvolt_per_K": {"300 K": -638, "600 K": -355, "900 K": -244}, "undoped_seebeck_coefficient_by_axis_microvolt_per_K": {"a": {"300 K": -198, "600 K": -134, "900 K": -106}, "b": {"300 K": -73, "600 K": 85, "900 K": 15}, "c": {"300 K": -198, "600 K": -106, "900 K": -81}}, "undoped_conductivity_over_relaxation_time_1e18_per_ohm_m_s": {"300 K": 0.0004, "600 K": 0.075, "900 K": 0.57}, "undoped_conductivity_over_relaxation_time_by_axis_1e18_per_ohm_m_s": {"a": {"300 K": 0.0006, "600 K": 0.11, "900 K": 0.84}, "b": {"300 K": 0.00029, "600 K": 0.062, "900 K": 0.53}, "c": {"300 K": 0.0003, "600 K": 0.052, "900 K": 0.36}}, "undoped_carriers_of_each_sign_per_cm3": {"300 K": 2100000000000000.0, "600 K": 4.4e+17, "900 K": 4.1e+18}, "fermi_level_above_the_conduction_band_bottom_eV": {"300 K": [-0.02, 0.06, 0.27, 0.5], "600 K": [-0.1, 0.02, 0.23, 0.49], "900 K": [-0.11, -0.04, 0.18, 0.46]}, "conductivity_mass_in_electron_masses": {"300 K": [0.23, 0.24, 0.32, 0.44], "600 K": [0.26, 0.27, 0.34, 0.45], "900 K": [0.31, 0.31, 0.37, 0.48]}, "seebeck_mass_in_electron_masses": {"300 K": [0.23, 0.24, 0.33, 2.2], "600 K": [0.26, 0.28, 0.5, 1.8], "900 K": [0.41, 0.43, 0.7, 1.6]}, "highest_power_factor_over_relaxation_time_1e10_W_per_m_K2_s": {"300 K": 27, "600 K": 65, "900 K": 90}, "doping_at_that_power_factor_per_cm3": {"300 K": 1e+21, "600 K": 1e+21, "900 K": 9e+20}, "seebeck_coefficient_at_that_power_factor_microvolt_per_K": {"300 K": -65, "600 K": -104, "900 K": -130}, "with_a_coefficient_of_at_least_100_microvolt_per_K": {"highest_power_factor_over_relaxation_time_1e10_W_per_m_K2_s": {"300 K": 2.0}, "doping_at_that_power_factor_per_cm3": {"300 K": 1e+19}, "seebeck_coefficient_at_that_power_factor_microvolt_per_K": {"300 K": -126}}, "gap_of_these_bands_eV": 0.42}, "ground_state": {"method": "r²SCAN+rVV10", "program": "dft", "energy_above_hull_meV_per_atom": 71, "magnetic_order": "none"}, "notes_on_the_results": {"notes": ["The undoped crystal's own electrons and holes change the coefficient by 10 μV/K or more up to 10¹⁸ per cm³ at 600 K and up to 10¹⁹ at 900 K, and the second set's often at heavier doping and lower temperature too. Those values hang on the gap, and on giving electrons and holes the same relaxation time. r²SCAN usually makes a gap too narrow. HSE06 gives these bands a gap of 0.70 eV.", "The bands have a gap of 0.42 eV, against a gap of 0.50 eV without spin–orbit coupling.", "Within 0.3 eV of their bottom, the conduction bands have minima at the zone-boundary point k = (1, 0, 0) (one valley). Here k is in the reciprocal axes of the conventional cell. Valleys with a barrier of under 15 meV between them count as one.", "The highest power factor is sought among the dopings of 10¹⁷ to 10²¹ per cm³ that give the coefficient the carriers' own sign, and leave the Fermi level within 0.5 eV of the gap. At 300 K it is still rising at one of those limits. At 300 K its coefficient is under 100 μV/K in size, so the carriers' own conduction of heat would leave a poor thermoelectric."]}, "run_times": {"this_property": ["r²SCAN single point, 2 runs (8 atoms): 12 s (36 k-points) and 27 s (192 k-points) on 4 vCPUs (AMD EPYC).", "r²SCAN single point with band energies, 2 runs (8 atoms, 105 k-points): 20 s (bands at 15 k-points) and 49 s (bands at 95 k-points) on 4 vCPUs (AMD EPYC).", "r²SCAN+SOC single point with band energies, 4 runs (8 atoms, 72 k-points): from 36 s (bands at 42 k-points) to 2.7 min (bands at 232 k-points) on 16 vCPUs (Intel Xeon), summing to 5.3 min.", "BoltzTraP2, band interpolation and Boltzmann transport (8 atoms, 12 bands, 471 irreducible k-points): 20 s on 4 vCPUs (AMD EPYC).", "BoltzTraP2, band interpolation and search for valleys (8 atoms, 12 bands, 471 irreducible k-points): 16 s on 4 vCPUs (AMD EPYC).", "Together these used 94 vCPU-minutes."]}}